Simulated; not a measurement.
{"formula": "C20H16Cl2N4O8Pt", "space_group": "P-1", "property": "band gap under pressure", "method": {"name": "r²SCAN+rVV10, from cells of slightly less and more volume with the shape and atoms relaxed, at 0 K", "program": "dft", "known_error": "In our tests of r²SCAN on nine mostly stiff crystals without moments, the gap's dE/d ln V was on average 1.0 eV from the measured one and its dE/dP 7 meV per GPa, though a soft crystal's error per GPa can be many times that."}, "notes": ["Its molecules, chains or layers are only weakly bound to one another, so the modulus, and any slope per GPa, is rough.", "The slopes leave out spin–orbit coupling, which can change them.", "The remaining notes are on the crystal's structure and ground state.", "In a crystal of molecules, the gap in r²SCAN+rVV10 was typically 35 to 45% narrower than by G₀W₀ in our tests.", "With spin–orbit coupling a gap in r²SCAN+rVV10 is usually too narrow, so it needn't be nearer the real one than the gap without."], "caution": "Some of these results are doubtful; see the notes after them.", "structure": {"cell": {"a": 7.684, "b": 8.562, "c": 9.003, "alpha": 73.1, "beta": 86.58, "gamma": 64.17}, "sites": [["N", "2i", 0.1041, 0.8888, 0.8245], ["N", "2i", 0.1983, 0.0952, 0.925], ["H", "2i", 0.0325, 0.6729, 0.8895], ["H", "2i", 0.1133, 0.5963, 0.6424], ["H", "2i", 0.2481, 0.772, 0.4395], ["H", "2i", 0.247, 0.1549, 0.121], ["H", "2i", 0.307, 0.0147, 0.498], ["H", "2i", 0.3766, 0.188, 0.5769], ["H", "2i", 0.4429, 0.3131, 0.9925], ["H", "2i", 0.4989, 0.3419, 0.7124], ["Pt", "1a", 0, 0, 0], ["C", "2i", 0.0857, 0.7504, 0.7979], ["C", "2i", 0.1358, 0.7059, 0.6602], ["C", "2i", 0.1912, 0.9769, 0.7202], ["C", "2i", 0.2119, 0.8036, 0.5485], ["C", "2i", 0.2435, 0.9384, 0.5804], ["C", "2i", 0.2437, 0.0943, 0.777], ["C", "2i", 0.2748, 0.1674, 0.0002], ["C", "2i", 0.3503, 0.1834, 0.6971], ["C", "2i", 0.3861, 0.2543, 0.928], ["C", "2i", 0.4191, 0.2676, 0.7726], ["O", "2i", 0.092, 0.5275, 0.1622], ["O", "2i", 0.2521, 0.5154, 0.3855], ["O", "2i", 0.3311, 0.247, 0.3153], ["O", "2i", 0.4223, 0.4717, 0.1617], ["Cl", "2i", 0.2744, 0.4417, 0.2558]], "relaxed_in": "r²SCAN+rVV10", "starting_structure": "a measured one from the Crystallography Open Database"}, "values": {"gap_slope_with_pressure_meV_per_GPa": -62.8, "gap_slope_with_log_volume_eV": 1.05, "least_direct_gap_slope_with_log_volume_eV": 0.54, "hydrostatic_bulk_modulus_GPa": 16.7}, "ground_state": {"method": "r²SCAN+rVV10", "program": "dft", "energy_above_hull_meV_per_atom": 545, "band_gap_eV": 2.69, "band_gap_with_spin_orbit_eV": 2.56, "magnetic_order": "none"}, "notes_on_the_results": {"notes": ["With 2% less and more volume (steps of 0.02 in ln V), and the shape and atoms relaxed, the pressure changes by +0.36 and −0.31 GPa, which is a bulk modulus of 16.7 GPa. Each 1% of volume changes a by 0.41%, b by 0.15% and c by 0.29%, and the angles too.", "The r²SCAN+rVV10 gap changes by −22 meV when squeezed and by +20 meV when stretched, so dE/d ln V is 1.05 eV and dE/dP is −62.8 meV per GPa.", "The least direct gap changes by −11 meV when squeezed and by +10 meV when stretched, so its dE/d ln V is 0.54 eV and its dE/dP is −32.1 meV per GPa.", "A slope of under 1 eV in the volume is within the method's error, so even its sign is unsure."]}, "run_times": {"this_property": ["r²SCAN+rVV10 relaxation in a fixed cell, 11 runs (51 atoms, 100 k-points): from 36 s (1 step) to 3.5 min (8 steps) on 16 vCPUs (Intel Xeon), summing to 22 min.", "r²SCAN+rVV10 single point with band energies, 3 runs (51 atoms, 3×3×3 k-mesh, bands at 54 k-points): 21 to 30 s each on 16 vCPUs (Intel Xeon), summing to 75 s.", "Together these used 6.2 vCPU-hours."]}}